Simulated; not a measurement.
{"series": "The electrons' wind on atoms that jump 2.74 Å into a vacancy of W", "what_changes": "the jumping element", "about": "These values are gathered from the members' own records, and the series may have further members that aren't given here. A pair of members is compared in the methods that have both. The methods disagree on it if two put it in opposite orders, each by more than any stated margin, and it's otherwise too close to tell if one is within that margin. Signs are counted likewise. A percentage is null where the mean size is within the margin. Agreement between methods doesn't show that they're right.", "quantities": [{"quantity": "the wind's coefficient K, in µΩ·cm, for a current along the jump", "methods_and_checks": ["By our own script, with one relaxation time, on Hamiltonians from plane-wave PAW DFT, for a named jump into a vacancy in the bulk. K is the current's work over the whole jump, divided by the jump's length, the charge e and the current density. It's negative where the atom is pushed along the electrons' flow, towards the anode, and K over the metal's resistivity is the wind's part of this jump's effective charge Z*. The field's direct force isn't in it. An element's measured Z* combines all the jumps that carry it through the crystal, and a solute's also has the flow of vacancies around it. This method missed its lab check. Against 14 firmly measured effective charges times resistivities, nearly all in noble or simple metals, the main method had the wrong sign in 1 (sodium, whose cold cell distorted), and erred by a factor of 1.7 on average, with a wrong sign counted as tenfold. Against 14 less certain ones it had the wrong sign in 4, and the factor was 3.3. In transition metals its sign was wrong in 3 of 4. Most measurements include the direct force, and laboratories differ severalfold. We found none for Ru, Mo, Rh, Ir, W or a compound."], "members": [{"member": "Mg", "note": "K's real sign may be the opposite, since this method often had the wrong sign against the few, uncertain measurements in transition metals.", "r²SCAN": 1.0, "PBEsol": 8.0, "RPBE": 4.0, "LAK": -9.0}, {"member": "Al", "note": "K's real sign may be the opposite, since this method often had the wrong sign against the few, uncertain measurements in transition metals.", "r²SCAN": 26.0, "PBEsol": 29.0, "RPBE": 28.0, "LAK": 15.0}, {"member": "Si", "note": "K's real sign may be the opposite, since this method often had the wrong sign against the few, uncertain measurements in transition metals.", "r²SCAN": 54.0, "PBEsol": 51.0, "RPBE": 52.0, "LAK": 46.0}, {"member": "Ti", "note": "K's real sign may be the opposite, since this method often had the wrong sign against the few, uncertain measurements in transition metals.", "r²SCAN": 27.0, "PBEsol": 44.0, "RPBE": 36.0, "LAK": 17.0}, {"member": "V", "note": "K's real sign may be the opposite, since this method often had the wrong sign against the few, uncertain measurements in transition metals.", "r²SCAN": 19.0, "PBEsol": 48.0, "RPBE": 35.0, "LAK": 6.0}, {"member": "Cr", "note": "K's real sign may be the opposite, since this method often had the wrong sign against the few, uncertain measurements in transition metals. The functionals differ widely here. A magnetic defect's scattering depends on how near each puts its spin-split levels to the Fermi level, so the first one's value is no surer than the others'.", "r²SCAN": -272.0, "PBEsol": -127.0, "RPBE": -213.0}, {"member": "Mn", "note": "K's real sign may be the opposite, since this method often had the wrong sign against the few, uncertain measurements in transition metals.", "r²SCAN": -98.0, "PBEsol": -116.0, "RPBE": -120.0}, {"member": "Fe", "note": "K's real sign may be the opposite, since this method often had the wrong sign against the few, uncertain measurements in transition metals.", "r²SCAN": -82.0, "PBEsol": -66.0, "RPBE": -77.0}, {"member": "Co", "note": "K's real sign may be the opposite, since this method often had the wrong sign against the few, uncertain measurements in transition metals. In r²SCAN the atom's d shell abruptly changes its filling, so K is rough. The straight line between two Hamiltonians is an assumption, and these runs can't say whether a real atom has such states. The functionals differ widely here. A magnetic defect's scattering depends on how near each puts its spin-split levels to the Fermi level, so the first one's value is no surer than the others'.", "r²SCAN": -54.0, "PBEsol": -195.0, "RPBE": -126.0}, {"member": "Ni", "note": "K's real sign may be the opposite, since this method often had the wrong sign against the few, uncertain measurements in transition metals. The search found moments, which the wind's runs have, but the path was relaxed without them.", "r²SCAN": -244.0, "PBEsol": -193.0, "RPBE": -225.0}, {"member": "Cu", "note": "K's real sign may be the opposite, since this method often had the wrong sign against the few, uncertain measurements in transition metals.", "r²SCAN": -89.0, "PBEsol": -66.0, "RPBE": -78.0, "LAK": -115.0}, {"member": "Zn", "note": "K's real sign may be the opposite, since this method often had the wrong sign against the few, uncertain measurements in transition metals.", "r²SCAN": -10.0, "PBEsol": 0.0, "RPBE": -4.0, "LAK": -23.0}, {"member": "Ga", "note": "K's real sign may be the opposite, since this method often had the wrong sign against the few, uncertain measurements in transition metals.", "r²SCAN": 22.0, "PBEsol": 27.0, "RPBE": 25.0, "LAK": 10.0}, {"member": "Ge", "note": "K's real sign may be the opposite, since this method often had the wrong sign against the few, uncertain measurements in transition metals.", "r²SCAN": 44.0, "PBEsol": 43.0, "RPBE": 43.0, "LAK": 32.0}, {"member": "Zr", "note": "K's real sign may be the opposite, since this method often had the wrong sign against the few, uncertain measurements in transition metals.", "r²SCAN": 42.0, "PBEsol": 58.0, "RPBE": 50.0, "LAK": 26.0}, {"member": "Nb", "note": "K's real sign may be the opposite, since this method often had the wrong sign against the few, uncertain measurements in transition metals.", "r²SCAN": 27.0, "PBEsol": 55.0, "RPBE": 43.0, "LAK": 12.0}, {"member": "Mo", "note": "K's real sign may be the opposite, since this method often had the wrong sign against the few, uncertain measurements in transition metals.", "r²SCAN": -25.0, "PBEsol": 23.0, "RPBE": -2.0, "LAK": -63.0}, {"member": "Ru", "note": "K's real sign may be the opposite, since this method often had the wrong sign against the few, uncertain measurements in transition metals.", "r²SCAN": -356.0, "PBEsol": -288.0, "RPBE": -342.0, "LAK": -413.0}, {"member": "Rh", "note": "K's real sign may be the opposite, since this method often had the wrong sign against the few, uncertain measurements in transition metals.", "r²SCAN": -430.0, "PBEsol": -333.0, "RPBE": -391.0, "LAK": -596.0}, {"member": "Pd", "note": "K's real sign may be the opposite, since this method often had the wrong sign against the few, uncertain measurements in transition metals.", "r²SCAN": -258.0, "PBEsol": -201.0, "RPBE": -232.0, "LAK": -349.0}, {"member": "Ag", "note": "K's real sign may be the opposite, since this method often had the wrong sign against the few, uncertain measurements in transition metals.", "r²SCAN": -97.0, "PBEsol": -73.0, "RPBE": -83.0, "LAK": -115.0}, {"member": "In", "note": "K's real sign may be the opposite, since this method often had the wrong sign against the few, uncertain measurements in transition metals.", "r²SCAN": 16.0, "PBEsol": 23.0, "RPBE": 20.0, "LAK": 7.0}, {"member": "Sn", "note": "K's real sign may be the opposite, since this method often had the wrong sign against the few, uncertain measurements in transition metals.", "r²SCAN": 41.0, "PBEsol": 43.0, "RPBE": 42.0, "LAK": 31.0}, {"member": "Sb", "note": "K's real sign may be the opposite, since this method often had the wrong sign against the few, uncertain measurements in transition metals.", "r²SCAN": 60.0, "PBEsol": 61.0, "RPBE": 61.0, "LAK": 49.0}, {"member": "Hf", "note": "K's real sign may be the opposite, since this method often had the wrong sign against the few, uncertain measurements in transition metals.", "r²SCAN": 46.0, "PBEsol": 59.0, "RPBE": 53.0, "LAK": 37.0}, {"member": "Ta", "note": "K's real sign may be the opposite, since this method often had the wrong sign against the few, uncertain measurements in transition metals.", "r²SCAN": 45.0, "PBEsol": 67.0, "RPBE": 59.0, "LAK": 42.0}, {"member": "W", "note": "K's real sign may be the opposite, since this method often had the wrong sign against the few, uncertain measurements in transition metals.", "r²SCAN": 23.0, "PBEsol": 62.0, "RPBE": 47.0, "LAK": 4.0}, {"member": "Re", "note": "K's real sign may be the opposite, since this method often had the wrong sign against the few, uncertain measurements in transition metals.", "r²SCAN": -39.0, "PBEsol": -1.0, "RPBE": -22.0, "LAK": -92.0}, {"member": "Ir", "note": "K's real sign may be the opposite, since this method often had the wrong sign against the few, uncertain measurements in transition metals.", "r²SCAN": -455.0, "PBEsol": -351.0, "RPBE": -416.0, "LAK": -613.0}, {"member": "Pt", "note": "K's real sign may be the opposite, since this method often had the wrong sign against the few, uncertain measurements in transition metals.", "r²SCAN": -335.0, "PBEsol": -256.0, "RPBE": -301.0, "LAK": -479.0}], "agreement": {"margin": 20.0, "all methods": {"on_each_member's_sign": {"agree": 19, "disagree": 1, "too_close_to_tell": 10}, "on_each_pair's_order": {"agree": 319, "disagree": 8, "too_close_to_tell": 108}}, "PBEsol against r²SCAN": {"on_each_member's_sign": {"agree": 24, "disagree": 1, "too_close_to_tell": 5}, "on_each_pair's_order": {"agree": 322, "disagree": 6, "too_close_to_tell": 107}, "mean_difference": 26.2, "mean_absolute_difference_as_percent_of_the_mean_size": 33.3, "mean_absolute_difference_in_changes_between_members_as_percent_of_their_mean_size": 29.6}, "RPBE against r²SCAN": {"on_each_member's_sign": {"agree": 25, "disagree": 0, "too_close_to_tell": 5}, "on_each_pair's_order": {"agree": 339, "disagree": 3, "too_close_to_tell": 93}, "mean_difference": 10.6, "mean_absolute_difference_as_percent_of_the_mean_size": 15.3, "mean_absolute_difference_in_changes_between_members_as_percent_of_their_mean_size": 13.3}, "LAK against r²SCAN": {"on_each_member's_sign": {"agree": 16, "disagree": 0, "too_close_to_tell": 9}, "on_each_pair's_order": {"agree": 227, "disagree": 1, "too_close_to_tell": 72}, "mean_difference": -37.3, "mean_absolute_difference_as_percent_of_the_mean_size": 36.0, "mean_absolute_difference_in_changes_between_members_as_percent_of_their_mean_size": 28.0}}}]}